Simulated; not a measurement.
{"material": "amorphous Sb₂₄As₁₀Te₅₈Se₈", "nominal_atomic_percent": {"As": 10.0, "Sb": 24.0, "Se": 8.0, "Te": 58.0}, "how_its_cells_were_made": "A learned potential (a NEP) cooled 6 melts of about 100 atoms (starting temperature 1200 K) at 0.7 K/ps, under 0.3 GPa, and another, PET-MAD, annealed them. VASP, in r²SCAN+rVV10 without spin, then relaxed each glass's atoms and volume at 0 K. The melts were cooled under a load, which was chosen to bring six trial glasses near their measured densities. So fast a quench leaves more disorder than a real glass has, and the composition may really crystallise or unmix.", "remarks": ["Some of these results are doubtful; see the notes after them."], "cells": 5, "density": {"method": "The volume that VASP's r²SCAN+rVV10 gave after the learned potential's quench.", "known_error": "It was about 4% under the measured density in 32 chalcogenide glasses and films.", "g_per_cm3": 5.68}, "thermal_conductivity": {"method": "Calculated by the harmonic theory of Allen and Feldman, in r²SCAN+rVV10 without spin, by our plane-wave PAW DFT code. That relaxed each cell's atoms again at its volume, to 0.003 eV/Å, and found its force constants by perturbation theory, at 300 eV and Γ. They were interpolated to 4×4×4 wavevectors, with the long-ranged forces of the Born charges. Those forces are left out in cells 2, 4 and 5, and the levels there are smeared by 0.05 eV. A mode's diffusivity sums its couplings to the others by the heat flux, and we gave that sum's delta function a Gaussian's standard deviation of 0.27 to 0.28 meV, which is four spacings of the lower half of the modes. The modes have Bose–Einstein statistics, and the structure is frozen at every temperature. Anharmonicity, the long free paths of sound waves, any electrons' heat and a film's interfaces are left out.", "known_error": "It usually reads low, and it failed its check on changes. For about 35 chalcogenide glasses and films at room temperature, it gave a median of about 0.75 of the measured value, and 0.6 to 1.15 for eight in ten. Most bulk selenides read about 0.7, as did Ge₂Sb₂Te₅, the best-measured film, while one laboratory's films and two Te-rich glasses mostly read high. It followed the changes among bulk Ge–Ga–Se glasses, but among like tellurides it did worse than assuming none. Other temperatures are unchecked, and many such glasses soften or crystallise below 600 K.", "numerical_tests": "In tests on about ten chalcogenide cells, another k-point moved the value at 300 K by up to 4%, and the recommended 500 eV by about 1% at most. Leaving out the Born charges' forces lowered it by 2 to 6%. VASP's force constants, with our own sum, gave 7% more in one cell. Twice the atoms moved GeSe₂'s by −1 ± 3%.", "cautions": ["Some of these results are doubtful; see the notes after them."], "at_300_k_w_per_m_k": 0.147, "its_standard_error_over_the_cells": 0.004, "by_cell_at_300_k_w_per_m_k": {"1": 0.158, "2": 0.149, "3": 0.135, "4": 0.141, "5": 0.15}, "thermal_diffusivity_at_300_k_mm2_per_s": 0.124, "by_temperature_w_per_m_k": {"100 K": 0.138, "150 K": 0.143, "200 K": 0.145, "250 K": 0.146, "300 K": 0.147, "400 K": 0.147, "500 K": 0.148, "600 K": 0.148}, "notes_on_the_results": {"cautions": ["In cells 2 and 5, some interpolated modes away from Γ are imaginary, and are left out.", "Cell 2: Its response to a field was very uneven, or off by over 10% by the program's estimate, so it was run again without the field."]}}, "minimum_thermal_conductivity": {"method": "Cahill and Pohl's formula, for comparison, with the speeds of sound from Voigt's averages of VASP's r²SCAN+rVV10 elastic constants. For those a learned potential proposed how the ions follow a strain.", "known_error": "It reads high. For about 35 chalcogenides, the value at 300 K was a median 1.3 times the measured one, and 1.1 to 2.1 for eight in ten. Such cells' Young's moduli average about 14% under the measured ones, so the speeds are probably a little low.", "longitudinal_and_transverse_speeds_km_per_s": [2.2, 1.18], "at_300_k_w_per_m_k": 0.24, "at_high_temperature_w_per_m_k": 0.24}, "thermodynamics": {"method": "Our harmonic sums over the same r²SCAN+rVV10 modes of our DFT code, at constant volume.", "known_error": "They weren't checked against measurements. They leave out anharmonicity, expansion, the glass transition and the configurational entropy.", "heat_capacity_j_per_g_k": {"100 K": 0.176, "150 K": 0.194, "200 K": 0.202, "250 K": 0.206, "300 K": 0.208, "400 K": 0.21, "500 K": 0.211, "600 K": 0.212}, "vibrational_entropy_at_300_k_j_per_k_and_mole_of_atoms": 49.4, "zero_point_energy_mev_per_atom": 18.1}, "vibrations": {"method": "Our sums over the same harmonic r²SCAN+rVV10 modes and Allen–Feldman diffusivities of our DFT code, with the cells pooled. A participation ratio is 1 where all atoms share a mode's energy equally.", "known_error": "They weren't checked against measurements. In four cells of various glasses, VASP's wavenumbers agreed within about 5 cm⁻¹ (root mean square). So small a cell describes the lowest band poorly, and overstates a localised mode's participation ratio.", "columns": ["per cent of the modes", "their mean diffusivity in mm²/s", "per cent of the conductivity at 300 K", "their mean participation ratio at Γ", "per cent of the infrared intensity at Γ, by the Born charges of cells 1 and 3"], "by_wavenumber_per_cm": {"0 to 20": [3.7, 0.497, 15.1, 0.44, 1.0], "20 to 40": [12.9, 0.264, 28.1, 0.48, 5.7], "40 to 60": [16.0, 0.177, 23.3, 0.49, 7.0], "60 to 80": [15.3, 0.129, 16.1, 0.43, 13.1], "80 to 100": [10.7, 0.077, 6.6, 0.3, 10.7], "100 to 120": [6.6, 0.045, 2.4, 0.18, 13.0], "120 to 140": [7.6, 0.046, 2.8, 0.19, 19.8], "140 to 160": [9.8, 0.044, 3.4, 0.21, 12.9], "160 to 180": [8.4, 0.027, 1.7, 0.14, 8.4], "180 to 200": [4.1, 0.009, 0.3, 0.06, 3.9], "200 to 220": [3.0, 0.005, 0.1, 0.04, 2.6], "220 to 240": [1.5, 0.003, 0.0, 0.03, 1.2], "240 to 260": [0.4, 0.0, 0.0, 0.02, 0.3], "260 to 280": [0.1, 0.0, 0.0, 0.02, 0.4]}}, "notes_on_the_results": {"remarks": ["1 of the 6 melts ended with crystallites or stacked layers, and is left out."]}, "run_times": ["r²SCAN+rVV10 relaxation, perturbation theory with a field and Allen–Feldman sums in our DFT code, 3 runs (100 atoms): 2,988 to 3,803 s each on 16 vCPUs (AMD EPYC).", "r²SCAN+rVV10 relaxation, perturbation theory and Allen–Feldman sums in our DFT code, 3 runs (100 atoms): 2,857 to 3,504 s each on 16 vCPUs (AMD EPYC)."]}